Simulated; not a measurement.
{"fragment": "I2", "formula": "I2", "face": "C54-TiSi₂(111)", "about": "Part of a network of reactions for the thermal atomic layer deposition of TiSi2 on itself. The slab was cut from the crystal at rev-vdW-DF2's lattice (a = 4.805, b = 8.267, c = 8.541 Å), and is 6.9 Å thick, with its lowest 42% of atoms held and Si outermost. In rev-vdW-DF2 it had the lowest surface energy of 26 endings of 9 low-index faces that aren't polar, each in its smallest cell, at chemical potentials midway between those of the film's equilibria with its two neighbouring solids. In rev-vdW-DF2's tests of this slab with Cl, CO and an adatom, a finer k-mesh than the energies' moved an energy of adsorption by up to 0.01 eV (1.1%), a wider cell (where the site was the same) by 0.006 eV (0.5%), and more held layers by 0.04 eV (3.5%), where the percentages are of those energies' mean size. The film is taken to be this form of the crystal, though it may grow in another, or be amorphous.", "method": "Plane-wave PAW DFT. rev-vdW-DF2 made the structures and vibrations, from starts that learned potentials proposed, and r²SCAN+rVV10, optB88-vdW and RPBE are single points on those structures. optB88-vdW is close kin to rev-vdW-DF2, so their agreement shows little, and RPBE has no dispersion, so it binds large fragments too weakly. A star marks what is adsorbed. Each fragment is alone in its cell on a clean face, where a film that grows is crowded and rough. Energies are electronic, with no zero-point energy unless they say so. The slab is Ti24Si48, with its lowest 30 atoms held, in a cell of 1.36 nm² by 22.5 Å, with a dipole correction. Its k-mesh is 2×2 shifted for structures and 3×3 for energies, which are extrapolated from a Gaussian smearing of 0.2 eV. Each energy had a search for lower electronic states. rev-vdW-DF2's also tested for a magnet, and the other methods have spin only where it found one. Free molecules and solids were relaxed in rev-vdW-DF2 too, in cells and meshes of their own, and each method has one cutoff for them and the slab. Atoms count as bonded within 1.22 times the sum of their covalent radii plus 0.1 Å, and hollows of different stacking aren't told apart. Wavenumbers are with the slab held still, so by the reduced mass the stretch of a bond to one of its atoms is too low, by up to about half where that atom is much the lighter.", "search": "The learned potential PET-MAD relaxed 40 starts, which were made by docking it at random sites. Another learned potential relaxed 48 more starts. DFT relaxed 2 of the proposed structures.", "known_errors": ["Against 9 binding energies of H, O and small molecules on Ru, Rh and Ir, derived from measurements, the mean absolute error was 0.33 eV (29% of the mean size) in rev-vdW-DF2, 0.49 (43%) in r²SCAN+rVV10, 0.33 (29%) in optB88-vdW and 0.29 (25%) in RPBE. In rev-vdW-DF2, all of them were too strong. RPBE's error is mostly that of NH₃ and two alkanes, which it binds too weakly or not at all. In rev-vdW-DF2, 7 differences between them of over 0.2 eV (0.61 on average) were 25% off, and 100% had the right sign. So rev-vdW-DF2 missed our pass mark (0.2 eV and 25%, with differences under 50% off and 85% right in sign). Trends between faces are barely tested. No measured case had a halogen, a precursor or a large ligand, or was on Mo or a compound.", "A random 75 early fragments were searched again, about three times as hard and from another seed. In rev-vdW-DF2 that found a state over 0.1 eV lower (3% of a mean formation energy) in 6 of them, by at most 0.8 eV. The larger ones among them had had about 50 to 65 starts on PET-MAD, where later ones have 112."], "first_starts_that_became_something_else_on_PET-MAD": {"2 I*": 40}, "outcome": "No minimum was found in which it stays whole. In rev-vdW-DF2 the lowest of its starts relaxed to 2 I*.", "run_times": ["a search for a fragment's poses with the learned potential PET-MAD (74 atoms): 125 s on 16 vCPUs (AMD EPYC).", "relaxations with a learned potential, and not DFT (74 atoms): 3 s on one shared H100.", "rev-vdW-DF2 relaxation of a slab, 3 runs (72 to 74 atoms): 25 to 115 s each on 16 vCPUs (AMD EPYC).", "rev-vdW-DF2 single point on a slab, with a search for lower electronic states, 2 runs (72 atoms): 15 to 176 s each on 16 vCPUs (AMD EPYC).", "r²SCAN+rVV10 single point on a slab, with a search for lower electronic states (72 atoms): 68 s on 16 vCPUs (AMD EPYC).", "optB88-vdW single point on a slab, with a search for lower electronic states (72 atoms): 23 s on 16 vCPUs (AMD EPYC).", "RPBE single point on a slab, with a search for lower electronic states (72 atoms): 31 s on 16 vCPUs (AMD EPYC)."]}